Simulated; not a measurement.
{"formula": "CaFe3(CO3)4", "space_group": "R3", "property": "magnetic ordering temperature, exchange couplings and magnons", "method": {"name": "r²SCAN+U (U = 2.5 eV on Fe) fit to collinear orders' energies, with a classical Monte Carlo", "program": "The DFT code and UppASD 6.0.2", "known_error": "On oxides and fluorides with a U it was mostly too low, and came within a quarter of the measured ordering temperature for 7 of 9 in our first test but only 1 of 11 in a second, where it gave 0.1 to 2 times the measured one, and it was far too high for a ferromagnetic iodide."}, "notes": ["These values belong to the calculated collinear order, which may well not be the real one, and another order would have others.", "The couplings are from the energies of collinear orders, with the relaxed crystal held. 57 runs were made, in cells of up to 80 atoms. The k-meshes have 12 to 27 points.", "The model leaves out anisotropy, which can hold a collinear order against a small gain.", "The Curie–Weiss temperature is much rougher than an ordering temperature, and can have the wrong sign where couplings compete.", "A coupling's neighbours are the number of such pairs that an atom of its first site has, on average.", "With the same couplings, quantum spins S would have mean-field and Curie–Weiss temperatures (S + 1)/S times as large as these classical ones.", "With a U the couplings and magnons may still be too strong. Classical spins order too low, which can hide that in the temperature.", "The remaining notes are on the crystal's structure and ground state.", "In our tests on oxides, the gap in r²SCAN with a U missed measured ones by 0.5 eV on average, and was about as often too wide as too narrow.", "r²SCAN+U can choose the wrong magnetic order, or give one to a crystal that really has none.", "With a U, an order of the d orbitals can distort a crystal far more than it really does."], "caution": "Some of these results are doubtful; see the notes after them.", "values": {"neel_temperature_K": null, "mean_field_temperature_K": null, "curie_weiss_temperature_K": -12, "model_keeps_the_order": false, "magnon_bandwidth_meV": null, "mean_spins_with_what_they_induce_μB": {"Fe": 4.0}, "chief_couplings": [{"pair": "Fe–Fe", "distance_Å": 3.41, "neighbours": 2, "spins": "parallel", "J_meV": 0.46}, {"pair": "Fe–Fe", "distance_Å": 4.33, "neighbours": 2, "spins": "67% opposed", "J_meV": -0.36}, {"pair": "Fe–Fe", "distance_Å": 4.75, "neighbours": 2, "spins": "67% opposed", "J_meV": -0.5}, {"pair": "Fe–Fe", "distance_Å": 4.94, "neighbours": 2, "spins": "67% opposed", "J_meV": -0.13}, {"pair": "Fe–Fe", "distance_Å": 6.15, "neighbours": 1.33, "spins": "half opposed", "J_meV": -0.7}, {"pair": "Fe–Fe", "distance_Å": 6.15, "neighbours": 0.667, "spins": "opposed", "J_meV": -0.69}, {"pair": "Fe–Fe", "distance_Å": 6.15, "neighbours": 2, "spins": "67% opposed", "J_meV": -0.16}, {"pair": "Fe–Fe", "distance_Å": 6.15, "neighbours": 2, "spins": "67% opposed", "J_meV": -0.14}]}, "structure": {"cell": {"a": 9.598, "c": 7.982}, "sites": [["Ca", "3a", 0, 0, 0], ["Fe", "9b", 0.0066, 0.5422, 0.0175], ["C", "3a", 0, 0, 0.519], ["C", "9b", 0.1264, 0.3337, 0.8533], ["O", "9b", 0.0151, 0.6, 0.5403], ["O", "9b", 0.1288, 0.4531, 0.4991], ["O", "9b", 0.1346, 0.1331, 0.5192], ["O", "9b", 0.1405, 0.4733, 0.8568]], "relaxed_in": "r²SCAN+U (U = 2.5 eV on Fe)", "starting_structure": "a calculated one from the Alexandria database"}, "ground_state": {"method": "r²SCAN+U", "program": "dft", "energy_above_hull_meV_per_atom": 18, "magnetic_order": "antiferromagnetic"}, "notes_on_the_results": {"notes": ["They are fitted to E = −Σ J e·e over pairs of unit vectors, so a positive J favours parallel spins. There are 33 couplings, out to 7.4 Å, which take in those of longer bonds. Of the couplings, 12 are too small to tell from none, and taken as none. The fit misses the energies by 0.01 meV per spin, where those energies span 2.8 meV per spin. One of the orders lies 0.08 meV per spin below the calculated order.", "All of one atom's couplings add up to: Fe +2.25 meV. In such a sum each counts as positive where it favours this order. In the model, parallel spins lie 2.7 meV per spin above this order, with the structure held.", "Cooled in UppASD, the model ends in a spiral or canted state, 0.46 meV per spin below this order. That gain is 28.9% of the cooled state's energy. In that state the Fe–Fe pairs at 4.75 Å that are parallel in this order have a mean cosine of −0.50, and the Fe–Fe pairs at 6.15 Å that are parallel in this order have a mean cosine of −0.81.", "In a classical Monte Carlo (UppASD) the cooled state orders at 7.7 K, against 12 K in mean field. Since that state isn't the collinear order that was calculated, neither of its temperatures is given as a value.", "The remaining notes are on the crystal's structure and ground state.", "The crystal's relaxation began in space group R32 with 20 atoms in the primitive cell, and didn't keep that symmetry."]}, "run_times": {"this_property": ["r²SCAN+U single point, 57 runs (spin-polarised): from 26 s (40 atoms, 24 k-points) to 4.3 min (80 atoms, 3×3×3 k-mesh) on 16 vCPUs, summing to 96 min.", "UppASD, classical Heisenberg Monte Carlo temperature scan with the model's ground state (6 spins and 42 couplings per cell, supercells of some thousands of spins): 48 s on 16 vCPUs (AMD EPYC).", "Together these used 26 vCPU-hours."]}}